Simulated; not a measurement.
{"material": "amorphous Ge₄₆Se₂₇Te₂₇", "family": "selector and phase-change alloys", "design": {"base": "Ge", "second": "Te", "second_percent": 27, "third": "Se", "third_percent": 27, "fourth": null, "fourth_percent": 0}, "nominal_atomic_percent": {"Ge": 46.0, "Se": 27.0, "Te": 27.0}, "method": "A learned potential (a NEP) cooled 6 melts of about 100 atoms (starting temperature 1200 K) at 0.7 to 2.1 K/ps, under 0.3 GPa, and another, PET-MAD, annealed them. r²SCAN+rVV10 then relaxed each glass's atoms and volume at 0 K. The melts were cooled under a load, which was chosen to bring six trial glasses near their measured densities. So fast a quench leaves more disorder than a real glass has, and the composition may really crystallise or unmix. The cells were relaxed in r²SCAN+rVV10 at one k-point, without spin, first by VASP and then more tightly by our DFT code, which moved a cell's atoms by up to 0.05 Å. The density, the neighbours, the spectrum and HSE06's levels are our DFT code's, of the cells as it left them. The moduli, the formation energy and any dielectric constant are VASP's, of the cells as VASP had left them. A cell counts as relaxed if no force is over 0.15 eV/Å. A learned potential proposes how the ions follow a strain or a field, and directions in which it slides are pinned. That can leave one cell's modulus a fifth too high. The moduli are Voigt's averages, an upper bound. Neighbours are counted within 0.4 Å of the sum of their covalent radii but not across four-membered rings, and their means are over the atoms. The mean bond length averages each kind of bond's median. The formation energy is from the elements' crystals and molecules, whose runs had their own cutoff and k-meshes, with no correction. The electrons' responses are plain r²SCAN's. The spectrum is our DFT code's, of independent electrons on a 2×2×2 mesh, with the empty bands raised by HSE06's shift. Tauc's line is fitted where α is 100,000 to 400,000 per cm. The index is at 1550 nm, from that spectrum alone. The index leaves out the defects' absorption, below the Tauc gap or under 0.25 eV in r²SCAN. A nearly gapless cell's index can be a fifth from the others'. The gap between a cell's HSE06 levels is left out where its gap at Γ in r²SCAN+rVV10 is under 0.25 eV, as such a cell may have a lower state with spin. In plain r²SCAN the mean gap of the cells whose HSE06 gaps are given is 0.44 eV at Γ, but 0.28 eV on the spectrum's mesh, so a gap at Γ can overstate a cell's band gap.", "check_against_measurements": {"summary": "Against measurements on chalcogenide films and glasses, this method's mean error, and its root-mean-square error in a change, were: density 3% low and 4% (32 cases, and 1 with no value); Young's modulus 14% low and 20% (32 cases); index 7% high and 11% (18 cases); dielectric constant κ 4% high and 24% (8 cases, and 2 with no value); Tauc gap 22% low and 29% (27 cases). Over amorphous materials of all sorts, they were 1% high and 2% for 50 bond lengths, and 1% high and 13% for 53 coordination numbers. Between like materials the Tauc gap did no better than predicting no change. There were too few cases to judge dielectric constant κ. No formation energy or thermal conductivity was compared. The check didn't have our DFT code's relaxation, spectra and levels, so the errors with those are untested.", "properties": {"density": {"bar": "met", "least_change_taken_as_resolved": "10%"}, "Young's modulus": {"bar": "missed, with an error in a change of 20%, against a bar of 13% and 44% for predicting no change", "least_change_taken_as_resolved": "22%"}, "refractive index": {"bar": "missed, with an error in a change of 11%, against a bar of 3.5% and 22% for predicting no change", "least_change_taken_as_resolved": "13%"}, "mean bond length": {"bar": "missed, with an error in a change of 2.7% among films, against a bar of 2% and 22% for predicting no change", "least_change_taken_as_resolved": "4%"}, "mean coordination number": {"bar": "missed, with an error in a change of 13% (15% among films), against a bar of 10% and 69% for predicting no change", "least_change_taken_as_resolved": "17%"}}, "failed": {"Tauc gap, between like materials": "an error in a change of 29%, against a bar of 9% and 24% for predicting no change"}}, "density_g_per_cm3": {"mean": 5.137, "standard_error": 0.044, "cells": 6}, "youngs_modulus_gpa": null, "refractive_index": {"mean": 4.046, "standard_error": 0.093, "cells": 6}, "static_dielectric_constant": {"mean": 22.469, "standard_error": 0.574, "cells": 2}, "tauc_gap_ev": {"mean": 0.624, "standard_error": 0.065, "cells": 6}, "mean_coordination": {"mean": 2.913, "standard_error": 0.016, "cells": 6}, "mean_bond_length_angstrom": {"mean": 2.596, "standard_error": 0.008, "cells": 6}, "formation_energy_ev_per_atom": {"mean": -0.036, "standard_error": 0.002, "cells": 6}, "reuss_lower_bound_on_youngs_modulus_gpa": null, "neighbours": {"Ge": {"Ge": {"number": 0.652, "median_distance_angstrom": 2.555}, "Se": {"number": 1.388, "median_distance_angstrom": 2.47}, "Te": {"number": 1.428, "median_distance_angstrom": 2.723}}, "Se": {"Ge": {"number": 2.364, "median_distance_angstrom": 2.47}}, "Te": {"Ge": {"number": 2.432, "median_distance_angstrom": 2.723}, "Te": {"number": 0.086, "median_distance_angstrom": 2.847}}}, "spectrum": {"note": "Near and below the gap it includes the defect states that so fast a quench leaves. There one cell's transition can dominate, and so coarse a mesh can exaggerate it. Points that those lowest transitions dominate are left out.", "photon_energy_ev": [0.1, 1.1, 1.6, 2.1, 2.6, 3.1, 3.6], "epsilon_2": [0.0, 5.492, 7.438, 9.867, 11.898, 13.24, 13.795]}, "each_cells_hse06_gap_between_levels_at_gamma_ev": [0.751, 0.793, 0.695, null, 0.511, 0.666], "hse06_shift_of_the_spectrum_ev": 0.3, "each_cells_refractive_index": [4.07, 4.046, 4.098, 4.412, 3.946, 3.718], "notes_on_the_results": {"why_null": "Values of youngs_modulus_gpa and reuss_lower_bound_on_youngs_modulus_gpa that aren't known to be sound are left out.", "remarks": ["1 of the 6 melts showed Bragg peaks at first, and ended amorphous only when cooled again, faster.", "Cell 3 gave no response to a field. As VASP had left it, its gap in r²SCAN is under 0.25 eV on the spectrum's finer mesh, which is too narrow for a finite field, and its response is left out.", "Cell 4 gave no response to a field. As VASP had left it, its gap in r²SCAN is under 0.25 eV, which is too narrow for a finite field.", "HSE06's highest filled and lowest empty levels at Γ may be a defect's.", "HSE06's shift is how much further apart it puts the six levels on each side of the gap, on average, than r²SCAN does.", "Tauc's line is fitted to the cells' mean r²SCAN spectrum of independent electrons, raised by HSE06's shift, where α is 100,000 to 400,000 cm⁻¹.", "The cells that have a spectrum have a mean density of 5.137 g/cm³.", "These cells' mean spectrum absorbs at the index's wavelength (α is about 50,000 cm⁻¹), so that figure is the real part."]}, "run_times": ["melt and quench on a learned NEP in LAMMPS, and an anneal on PET-MAD-S 1.6, 6 runs (100 atoms): 879 to 1,180 s each on 4 vCPUs (AMD EPYC, Intel Xeon).", "r²SCAN+rVV10 relaxation in our DFT code, 6 runs (100 atoms): 54 to 194 s each on 8 vCPUs (AMD EPYC, Intel Xeon).", "r²SCAN optical spectrum and HSE06 levels in our DFT code, 6 runs (100 atoms): 108 to 330 s each on 16 vCPUs (AMD EPYC, Intel Xeon)."]}